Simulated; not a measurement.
{"material": "amorphous Ti₀.₈Ga₀.₂O₁.₉ on GaAs", "family": "amorphous insulators on silicon, germanium and other cubic channels", "design": {"channel": "GaAs", "host": "Ti", "guest": "Ga", "share": 0.2, "nitrogen": 0}, "what": "one periodic stack of amorphous Ti₀.₈Ga₀.₂O₁.₉ and GaAs(001), with two interfaces", "formula": "Ga58Ti40As40O107", "method": "A stack is periodic, with two abrupt interfaces on GaAs(001), and has no native oxide, interlayer, hydrogen or fixed charge. Both of the channel's faces end in Ga. The insulator has just enough extra anions to take the electrons of the faces' cut bonds. The insulator was melted and quenched between the faces by the learned potential PET-MAD, with every mass set to 25 u, under restraints that keep the channel whole, its back bonds free of anions, the anions apart and the film unpolarised. Then r²SCAN relaxed it for up to about eight steps at one k-point, with the channel's inner planes held, and lined up the two sides by the potentials at their atoms. The insulator's edges are medians over 6 cells of the glass alone, which PET-MAD quenched and r²SCAN relaxed. They are from PBE0 with 1/ε∞ of exact exchange, in one snapshot of PET-MAD's zero-point and 300 K vibrations. The channel's edges are HSE06's at r²SCAN's lattice, with the valence edge raised as spin–orbit coupling raises r²SCAN's. The code is our DFT code, but for the channel's lattice and spin–orbit shift and the glass's ε∞, which are VASP's.", "check_against_measurements": {"summary": "This method failed its check, against internal photoemission from one group on 12 channels and photoemission from seven groups on silicon. Between channels, a change in the insulator's conduction edge over the channel's valence edge was 0.68 eV off (root mean square), where 0.5 was allowed and predicting no change gives 0.70. A change of insulator was 0.69 eV off for electrons, against 0.64, and 0.87 for holes, against 0.92. Without silica, both were about twice as far off as predicting no change. Against internal photoemission, the conduction edges of insulators other than silica lay 0.5 eV too low on silicon, on average, and 0.5 eV too high on germanium. Barriers for holes were 0.7 eV too high on average, and Al₂O₃'s and HfO₂'s on silicon 0.9 to 2.3 eV too high. Nine of the alloy channels weren't compared, SiGe among them. The channel's gap, which the barrier for electrons subtracts, is unchecked, as are the density, the permittivity and the bonds.", "properties": {}}, "caveats": ["The potential feels no long-range field, and it sets where the ions near the interface end up, and so the interface's dipole. Melting eight pairs again in r²SCAN moved their mean barriers by up to 0.7 eV, and the standard errors leave that out.", "A stack has a gap if r²SCAN gives it over 0.3 eV at its one k-point. The others are averaged in, and the mean is unsound if they are the majority.", "By our own rule, a cell is partly crystallised if its cations' strongest Bragg peak is over half a perfect crystal's. Glassy ones have 0.15 to 0.4 of it, and some lie between.", "The hybrid's gaps of these glasses can miss those of real films by about 2 eV either way. Silica's is 9.9 eV against a measured 8.9 (Afanas'ev and Stesmans, 2000)."], "this_stack": {"electron_barrier_ev": 0.074, "hole_barrier_ev": 3.528, "r2scan_gap_at_one_k_point_ev": 0.17}, "mean_of_all_stacks": {"electron_barrier_ev": 0.696, "hole_barrier_ev": 2.906, "percent_with_a_gap": 90.0}, "partly_crystallised": false, "strongest_bragg_peak_of_the_cations": 0.182, "mean_atom_of_the_channel_faces": {"bonds_to_insulator_anions": 2.125, "bonds_to_insulator_cations": 0.125, "bonds_along_the_face": 0.0, "share_with_under_four_bonds": 0.0}, "largest_force_left_ev_angstrom": 0.271, "quench_ps": 14.4, "structure_from_learned_potential": {"lattice_angstrom": [[11.336, 0.0, 0.0], [0.0, 11.336, 0.0], [0.0, 0.0, 34.343]], "sites_fractional": [["Ga", 0.0336, 0.0156, 0.4199], ["Ga", 0.2154, 0.248, 0.4143], ["Ga", 0.9708, 0.5008, 0.405], ["Ga", 0.2064, 0.6903, 0.4252], ["Ga", 0.5029, 0.0273, 0.411], ["Ga", 0.7701, 0.2716, 0.4094], ["Ga", 0.5301, 0.5273, 0.4173], ["Ga", 0.7119, 0.7547, 0.4163], ["As", 0.1133, 0.379, 0.3689], ["As", 0.359, 0.134, 0.3714], ["As", 0.1294, 0.8654, 0.3778], ["As", 0.3698, 0.6218, 0.3772], ["As", 0.6294, 0.3846, 0.3705], ["As", 0.8829, 0.1187, 0.3756], ["As", 0.6124, 0.8851, 0.3713], ["As", 0.8574, 0.6446, 0.371], ["Ga", 0.9966, 0.2442, 0.3299], ["Ga", 0.2454, 0.9944, 0.3319], ["Ga", 0.0001, 0.7559, 0.3322], ["Ga", 0.2534, 0.5009, 0.3313], ["Ga", 0.4997, 0.253, 0.3315], ["Ga", 0.7512, 0.0004, 0.3316], ["Ga", 0.4908, 0.7479, 0.3322], ["Ga", 0.7514, 0.5049, 0.3293], ["As", 0.125, 0.125, 0.2888], ["As", 0.375, 0.375, 0.2888], ["As", 0.125, 0.625, 0.2888], ["As", 0.375, 0.875, 0.2888], ["As", 0.625, 0.125, 0.2888], ["As", 0.875, 0.375, 0.2888], ["As", 0.625, 0.625, 0.2888], ["As", 0.875, 0.875, 0.2888], ["Ga", 0.0, 0.0, 0.2476], ["Ga", 0.25, 0.25, 0.2476], ["Ga", 0.0, 0.5, 0.2476], ["Ga", 0.25, 0.75, 0.2476], ["Ga", 0.5, 0.0, 0.2476], ["Ga", 0.75, 0.25, 0.2476], ["Ga", 0.5, 0.5, 0.2476], ["Ga", 0.75, 0.75, 0.2476], ["As", 0.125, 0.375, 0.2063], ["As", 0.375, 0.125, 0.2063], ["As", 0.125, 0.875, 0.2063], ["As", 0.375, 0.625, 0.2063], ["As", 0.625, 0.375, 0.2063], ["As", 0.875, 0.125, 0.2063], ["As", 0.625, 0.875, 0.2063], ["As", 0.875, 0.625, 0.2063], ["Ga", 0.0, 0.25, 0.165], ["Ga", 0.25, 0.0, 0.165], ["Ga", 0.0, 0.75, 0.165], ["Ga", 0.25, 0.5, 0.165], ["Ga", 0.5, 0.25, 0.165], ["Ga", 0.75, 0.0, 0.165], ["Ga", 0.5, 0.75, 0.165], ["Ga", 0.75, 0.5, 0.165], ["As", 0.125, 0.125, 0.1238], ["As", 0.375, 0.375, 0.1238], ["As", 0.125, 0.625, 0.1238], ["As", 0.375, 0.875, 0.1238], ["As", 0.625, 0.125, 0.1238], ["As", 0.875, 0.375, 0.1238], ["As", 0.625, 0.625, 0.1238], ["As", 0.875, 0.875, 0.1238], ["Ga", 0.9991, 0.0014, 0.0821], ["Ga", 0.2479, 0.2489, 0.082], ["Ga", 0.9984, 0.5056, 0.0818], ["Ga", 0.2526, 0.7438, 0.081], ["Ga", 0.5016, 0.9999, 0.0836], ["Ga", 0.747, 0.2472, 0.0808], ["Ga", 0.5034, 0.4978, 0.0837], ["Ga", 0.7517, 0.7462, 0.0806], ["As", 0.1272, 0.3823, 0.0421], ["As", 0.373, 0.1157, 0.0428], ["As", 0.124, 0.8748, 0.0418], ["As", 0.3838, 0.6145, 0.0404], ["As", 0.6099, 0.3663, 0.0418], ["As", 0.8781, 0.1256, 0.0388], ["As", 0.6187, 0.8731, 0.0407], ["As", 0.8757, 0.624, 0.037], ["Ga", 0.9791, 0.2869, 0.0016], ["Ga", 0.264, 0.9812, 1.0], ["Ga", 0.9907, 0.7731, 0.9975], ["Ga", 0.2733, 0.4757, 0.997], ["Ga", 0.4719, 0.2498, 0.9982], ["Ga", 0.7643, 0.979, 0.0024], ["Ga", 0.4809, 0.7624, 0.9979], ["Ga", 0.7545, 0.4694, 0.0034], ["O", 0.4572, 0.6251, 0.7995], ["O", 0.7912, 0.2891, 0.5325], ["O", 0.12, 0.9695, 0.673], ["O", 0.3633, 0.1851, 0.4628], ["Ga", 0.8648, 0.601, 0.8797], ["Ti", 0.503, 0.2907, 0.8483], ["O", 0.0838, 0.7693, 0.9508], ["O", 0.9875, 0.0107, 0.7923], ["Ga", 0.4141, 0.7017, 0.7537], ["O", 0.7756, 0.8608, 0.4522], ["O", 0.4669, 0.9531, 0.5404], ["O", 0.9572, 0.9322, 0.9074], ["O", 0.5766, 0.184, 0.8156], ["O", 0.6673, 0.5218, 0.9616], ["O", 0.1118, 0.866, 0.8382], ["Ti", 0.2686, 0.6808, 0.5103], ["O", 0.4101, 0.8642, 0.749], ["O", 0.1302, 0.1644, 0.8191], ["Ti", 0.3542, 0.0251, 0.7442], ["O", 0.7677, 0.2333, 0.4635], ["O", 0.8715, 0.8701, 0.9802], ["O", 0.2031, 0.3375, 0.4655], ["Ti", 0.48, 0.3212, 0.7129], ["Ti", 0.657, 0.6365, 0.9292], ["O", 0.5346, 0.0411, 0.7462], ["Ti", 0.7524, 0.2188, 0.8652], ["O", 0.2049, 0.804, 0.5414], ["Ti", 0.8586, 0.8987, 0.4934], ["O", 0.6863, 0.5843, 0.8757], ["O", 0.3092, 0.0794, 0.7948], ["Ti", 0.708, 0.74, 0.6103], ["O", 0.5553, 0.7664, 0.5941], ["O", 0.2557, 0.8056, 0.9028], ["O", 0.2943, 0.5934, 0.7513], ["O", 0.2225, 0.0721, 0.9592], ["O", 0.5435, 0.7284, 0.9495], ["O", 0.5322, 0.7136, 0.7162], ["O", 0.3432, 0.2163, 0.7399], ["O", 0.5549, 0.1745, 0.5062], ["O", 0.1397, 0.6056, 0.8275], ["O", 0.6063, 0.456, 0.7073], ["O", 0.6645, 0.7712, 0.5208], ["Ti", 0.3597, 0.4795, 0.7946], ["O", 0.4656, 0.4594, 0.8425], ["Ti", 0.5052, 0.2559, 0.4597], ["O", 0.3717, 0.398, 0.6846], ["O", 0.2524, 0.3499, 0.6108], ["O", 0.9065, 0.5819, 0.8226], ["O", 0.8951, 0.1157, 0.5931], ["O", 0.8833, 0.794, 0.7938], ["O", 0.7113, 0.8683, 0.7341], ["O", 0.8069, 0.7056, 0.9282], ["Ti", 0.0286, 0.0949, 0.5678], ["O", 0.9035, 0.7572, 0.5122], ["O", 0.1887, 0.9608, 0.7536], ["Ga", 0.7984, 0.6532, 0.7869], ["O", 0.986, 0.7179, 0.8755], ["O", 0.4205, 0.6917, 0.5263], ["O", 0.7194, 0.8576, 0.8802], ["Ga", 0.2465, 0.7291, 0.9517], ["O", 0.1938, 0.7893, 0.4698], ["O", 0.0638, 0.2895, 0.9549], ["O", 0.1436, 0.7272, 0.6937], ["O", 0.469, 0.9714, 0.4607], ["O", 0.8555, 0.3656, 0.9842], ["O", 0.9949, 0.9513, 0.4687], ["Ti", 0.522, 0.7995, 0.544], ["Ti", 0.4186, 0.0497, 0.5019], ["O", 0.9457, 0.8862, 0.7222], ["O", 0.456, 0.9783, 0.9199], ["Ti", 0.7206, 0.1712, 0.5096], ["O", 0.2017, 0.4094, 0.7851], ["O", 0.1167, 0.4601, 0.6899], ["O", 0.6821, 0.4736, 0.7974], ["Ti", 0.5216, 0.0889, 0.643], ["Ti", 0.5623, 0.8864, 0.7173], ["O", 0.6628, 0.7143, 0.8124], ["O", 0.0772, 0.196, 0.5274], ["O", 0.2562, 0.5732, 0.956], ["Ti", 0.649, 0.1188, 0.7741], ["O", 0.2454, 0.0206, 0.5018], ["Ti", 0.8435, 0.923, 0.7592], ["Ti", 0.1024, 0.8667, 0.7143], ["Ti", 0.8499, 0.386, 0.4883], ["O", 0.5575, 0.9495, 0.6702], ["O", 0.5813, 0.171, 0.4226], ["O", 0.4822, 0.8722, 0.8475], ["O", 0.6423, 0.3339, 0.8714], ["O", 0.176, 0.2235, 0.6759], ["O", 0.5677, 0.1852, 0.9635], ["O", 0.0401, 0.377, 0.8498], ["Ga", 0.5864, 0.0727, 0.9282], ["O", 0.3185, 0.2061, 0.535], ["O", 0.7136, 0.6736, 0.6576], ["O", 0.7715, 0.519, 0.499], ["Ti", 0.7801, 0.6592, 0.525], ["Ti", 0.2188, 0.0801, 0.6557], ["O", 0.187, 0.2591, 0.8975], ["O", 0.336, 0.2916, 0.8221], ["O", 0.8707, 0.3962, 0.431], ["Ti", 0.1592, 0.0033, 0.8077], ["Ti", 0.3699, 0.9146, 0.884], ["O", 0.5011, 0.4105, 0.4537], ["O", 0.3343, 0.033, 0.6925], ["Ti", 0.201, 0.1917, 0.4952], ["O", 0.0228, 0.5171, 0.756], ["O", 0.6755, 0.0972, 0.8842], ["Ti", 0.5936, 0.5595, 0.829], ["O", 0.4196, 0.2036, 0.8829], ["Ti", 0.9388, 0.1587, 0.7822], ["O", 0.1286, 0.1355, 0.4415], ["Ti", 0.0006, 0.3432, 0.9031], ["Ti", 0.0376, 0.7374, 0.8139], ["Ti", 0.2306, 0.367, 0.6615], ["O", 0.5305, 0.2115, 0.6788], ["O", 0.7025, 0.9764, 0.803], ["O", 0.7798, 0.8784, 0.6054], ["O", 0.4485, 0.4053, 0.7635], ["O", 0.0194, 0.9572, 0.5429], ["Ti", 0.8143, 0.8753, 0.9245], ["O", 0.8806, 0.2438, 0.8966], ["Ti", 0.6399, 0.8652, 0.8357], ["Ga", 0.7652, 0.0247, 0.5861], ["O", 0.7665, 0.5891, 0.7397], ["Ga", 0.6541, 0.6171, 0.7008], ["O", 0.1789, 0.5554, 0.5261], ["O", 0.2574, 0.0199, 0.8636], ["O", 0.6298, 0.0938, 0.6061], ["O", 0.0762, 0.5797, 0.4378], ["Ga", 0.2163, 0.2281, 0.951], ["O", 0.6219, 0.6418, 0.4374], ["O", 0.7085, 0.9792, 0.9506], ["O", 0.3301, 0.3256, 0.9766], ["Ti", 0.074, 0.8291, 0.8967], ["O", 0.8359, 0.2169, 0.8164], ["O", 0.8584, 0.3648, 0.7244], ["O", 0.9976, 0.4261, 0.4967], ["O", 0.0583, 0.2543, 0.7546], ["Ga", 0.1449, 0.6131, 0.731], ["O", 0.1574, 0.109, 0.6024], ["O", 0.6409, 0.2693, 0.748], ["Ti", 0.1381, 0.8992, 0.5075], ["Ti", 0.2387, 0.2444, 0.7788], ["O", 0.0983, 0.7464, 0.7664], ["O", 0.3355, 0.8348, 0.9825], ["Ti", 0.0145, 0.3855, 0.7251], ["O", 0.7726, 0.0217, 0.5274], ["O", 0.9316, 0.4829, 0.908], ["Ti", 0.1449, 0.4863, 0.4799], ["Ti", 0.0626, 0.48, 0.8124], ["O", 0.7779, 0.6346, 0.5762], ["O", 0.3706, 0.1176, 0.6223], ["Ti", 0.7137, 0.4127, 0.745], ["Ga", 0.2847, 0.2096, 0.5858], ["O", 0.2804, 0.5874, 0.4634], ["Ti", 0.2706, 0.1859, 0.861], ["O", 0.8171, 0.0954, 0.7516]]}, "structure_after_r2scan": {"lattice_angstrom": [[11.336, 0.0, 0.0], [0.0, 11.336, 0.0], [0.0, 0.0, 34.343]], "sites_fractional": [["Ga", 0.041, 0.007, 0.4171], ["Ga", 0.2193, 0.2435, 0.4107], ["Ga", 0.9714, 0.4923, 0.4049], ["Ga", 0.2159, 0.6739, 0.4228], ["Ga", 0.5113, 0.0251, 0.4087], ["Ga", 0.7651, 0.2581, 0.4083], ["Ga", 0.5382, 0.5164, 0.4157], ["Ga", 0.7167, 0.748, 0.4147], ["As", 0.1132, 0.3749, 0.3677], ["As", 0.3641, 0.1314, 0.3704], ["As", 0.137, 0.859, 0.3761], ["As", 0.3748, 0.6131, 0.3762], ["As", 0.6342, 0.3809, 0.3686], ["As", 0.8856, 0.1127, 0.3749], ["As", 0.6173, 0.8807, 0.3702], ["As", 0.8634, 0.6416, 0.3713], ["Ga", 0.9944, 0.2414, 0.3293], ["Ga", 0.246, 0.9935, 0.3312], ["Ga", 0.002, 0.7558, 0.3316], ["Ga", 0.2524, 0.4995, 0.3305], ["Ga", 0.5008, 0.2534, 0.3307], ["Ga", 0.7523, 0.9991, 0.3309], ["Ga", 0.4914, 0.7467, 0.3319], ["Ga", 0.7541, 0.5065, 0.329], ["As", 0.125, 0.125, 0.2888], ["As", 0.375, 0.375, 0.2888], ["As", 0.125, 0.625, 0.2888], ["As", 0.375, 0.875, 0.2888], ["As", 0.625, 0.125, 0.2888], ["As", 0.875, 0.375, 0.2888], ["As", 0.625, 0.625, 0.2888], ["As", 0.875, 0.875, 0.2888], ["Ga", 0.0, 0.0, 0.2476], ["Ga", 0.25, 0.25, 0.2476], ["Ga", 0.0, 0.5, 0.2476], ["Ga", 0.25, 0.75, 0.2476], ["Ga", 0.5, 0.0, 0.2476], ["Ga", 0.75, 0.25, 0.2476], ["Ga", 0.5, 0.5, 0.2476], ["Ga", 0.75, 0.75, 0.2476], ["As", 0.125, 0.375, 0.2063], ["As", 0.375, 0.125, 0.2063], ["As", 0.125, 0.875, 0.2063], ["As", 0.375, 0.625, 0.2063], ["As", 0.625, 0.375, 0.2063], ["As", 0.875, 0.125, 0.2063], ["As", 0.625, 0.875, 0.2063], ["As", 0.875, 0.625, 0.2063], ["Ga", 0.0, 0.25, 0.165], ["Ga", 0.25, 0.0, 0.165], ["Ga", 0.0, 0.75, 0.165], ["Ga", 0.25, 0.5, 0.165], ["Ga", 0.5, 0.25, 0.165], ["Ga", 0.75, 0.0, 0.165], ["Ga", 0.5, 0.75, 0.165], ["Ga", 0.75, 0.5, 0.165], ["As", 0.125, 0.125, 0.1238], ["As", 0.375, 0.375, 0.1238], ["As", 0.125, 0.625, 0.1238], ["As", 0.375, 0.875, 0.1238], ["As", 0.625, 0.125, 0.1238], ["As", 0.875, 0.375, 0.1238], ["As", 0.625, 0.625, 0.1238], ["As", 0.875, 0.875, 0.1238], ["Ga", 0.9992, 0.0021, 0.0824], ["Ga", 0.2493, 0.2484, 0.0825], ["Ga", 0.9992, 0.5056, 0.0823], ["Ga", 0.2529, 0.7452, 0.0816], ["Ga", 0.5028, 0.9989, 0.0836], ["Ga", 0.7488, 0.2473, 0.0818], ["Ga", 0.5034, 0.4986, 0.0841], ["Ga", 0.7514, 0.7474, 0.0809], ["As", 0.1313, 0.3849, 0.0423], ["As", 0.3764, 0.118, 0.0428], ["As", 0.1275, 0.8776, 0.0418], ["As", 0.3854, 0.6185, 0.0404], ["As", 0.6144, 0.3688, 0.0426], ["As", 0.8838, 0.1326, 0.0388], ["As", 0.6221, 0.8755, 0.0392], ["As", 0.8776, 0.6262, 0.0369], ["Ga", 0.9833, 0.2948, 0.001], ["Ga", 0.2667, 0.9853, 0.0002], ["Ga", 0.9937, 0.775, 0.9985], ["Ga", 0.2765, 0.4801, 0.9977], ["Ga", 0.4788, 0.2549, 1.0], ["Ga", 0.7691, 0.9888, 0.0035], ["Ga", 0.4815, 0.7663, 0.998], ["Ga", 0.7605, 0.4696, 0.0044], ["O", 0.4981, 0.6104, 0.8019], ["O", 0.7996, 0.2828, 0.5314], ["O", 0.1442, 0.9395, 0.6647], ["O", 0.3779, 0.1709, 0.4604], ["Ga", 0.8792, 0.6175, 0.894], ["Ti", 0.5302, 0.2763, 0.8514], ["O", 0.085, 0.7717, 0.9495], ["O", 0.0072, 0.0285, 0.7846], ["Ga", 0.4544, 0.6948, 0.7582], ["O", 0.7841, 0.8526, 0.451], ["O", 0.4771, 0.934, 0.5387], ["O", 0.9723, 0.9405, 0.9075], ["O", 0.585, 0.1709, 0.8148], ["O", 0.6704, 0.5293, 0.9633], ["O", 0.1222, 0.875, 0.8375], ["Ti", 0.2781, 0.6641, 0.5093], ["O", 0.4406, 0.8542, 0.7504], ["O", 0.1677, 0.1579, 0.8211], ["Ti", 0.3761, 0.0123, 0.7419], ["O", 0.7827, 0.2173, 0.4631], ["O", 0.8814, 0.8815, 0.9812], ["O", 0.2175, 0.324, 0.463], ["Ti", 0.498, 0.3042, 0.712], ["Ti", 0.6617, 0.6445, 0.9319], ["O", 0.5567, 0.0305, 0.743], ["Ti", 0.7818, 0.2292, 0.8647], ["O", 0.2156, 0.7907, 0.5386], ["Ti", 0.8716, 0.888, 0.4912], ["O", 0.7112, 0.5873, 0.8797], ["O", 0.3228, 0.0551, 0.7919], ["Ti", 0.7233, 0.725, 0.6085], ["O", 0.5696, 0.7514, 0.5942], ["O", 0.2633, 0.8059, 0.9032], ["O", 0.328, 0.5937, 0.7568], ["O", 0.2294, 0.0757, 0.9586], ["O", 0.5412, 0.7323, 0.9482], ["O", 0.5617, 0.7013, 0.7174], ["O", 0.3723, 0.1944, 0.7401], ["O", 0.5704, 0.1613, 0.505], ["O", 0.1657, 0.609, 0.8288], ["O", 0.6318, 0.4401, 0.7068], ["O", 0.669, 0.7549, 0.5187], ["Ti", 0.3912, 0.4716, 0.7958], ["O", 0.4897, 0.4439, 0.8428], ["Ti", 0.5169, 0.2461, 0.4596], ["O", 0.3844, 0.3763, 0.6845], ["O", 0.2824, 0.3153, 0.6074], ["O", 0.9509, 0.5817, 0.811], ["O", 0.9235, 0.1005, 0.5916], ["O", 0.9035, 0.7956, 0.7922], ["O", 0.7355, 0.8593, 0.7337], ["O", 0.8152, 0.715, 0.9341], ["Ti", 0.0549, 0.0752, 0.5653], ["O", 0.9111, 0.7448, 0.5102], ["O", 0.2044, 0.9557, 0.747], ["Ga", 0.825, 0.6491, 0.7835], ["O", 0.9908, 0.7232, 0.874], ["O", 0.4289, 0.6719, 0.5272], ["O", 0.7428, 0.8633, 0.8808], ["Ga", 0.2492, 0.7302, 0.9524], ["O", 0.2052, 0.7717, 0.4671], ["O", 0.0769, 0.298, 0.9553], ["O", 0.174, 0.7149, 0.6956], ["O", 0.4855, 0.9638, 0.4582], ["O", 0.8602, 0.3708, 0.9815], ["O", 0.0076, 0.9372, 0.4657], ["Ti", 0.5308, 0.7812, 0.5441], ["Ti", 0.4327, 0.0346, 0.5004], ["O", 0.9665, 0.8833, 0.7194], ["O", 0.4815, 0.9751, 0.921], ["Ti", 0.735, 0.1604, 0.5095], ["O", 0.2366, 0.3995, 0.7918], ["O", 0.1111, 0.3952, 0.6778], ["O", 0.7113, 0.4631, 0.7967], ["Ti", 0.5538, 0.0728, 0.6419], ["Ti", 0.5882, 0.875, 0.7161], ["O", 0.6967, 0.6985, 0.8141], ["O", 0.0999, 0.179, 0.5257], ["O", 0.2532, 0.574, 0.9556], ["Ti", 0.6616, 0.1045, 0.7749], ["O", 0.2597, 0.0018, 0.4957], ["Ti", 0.8686, 0.9196, 0.7575], ["Ti", 0.1234, 0.8601, 0.7096], ["Ti", 0.8583, 0.3744, 0.486], ["O", 0.5924, 0.9336, 0.6682], ["O", 0.5958, 0.1673, 0.421], ["O", 0.5081, 0.854, 0.8498], ["O", 0.6782, 0.3506, 0.8626], ["O", 0.2186, 0.1817, 0.6718], ["O", 0.577, 0.1947, 0.9648], ["O", 0.0599, 0.3789, 0.8495], ["Ga", 0.5976, 0.0867, 0.9286], ["O", 0.3417, 0.178, 0.5308], ["O", 0.7324, 0.66, 0.6562], ["O", 0.7811, 0.5101, 0.4961], ["Ti", 0.7882, 0.6471, 0.5232], ["Ti", 0.2566, 0.0429, 0.6503], ["O", 0.2036, 0.2622, 0.8985], ["O", 0.3725, 0.2634, 0.8239], ["O", 0.8676, 0.3873, 0.4291], ["Ti", 0.1654, 0.9975, 0.8021], ["Ti", 0.3957, 0.9033, 0.8869], ["O", 0.5128, 0.3999, 0.4531], ["O", 0.3649, 0.9985, 0.6891], ["Ti", 0.2164, 0.1743, 0.4902], ["O", 0.0791, 0.5032, 0.7509], ["O", 0.6805, 0.1261, 0.8838], ["Ti", 0.6275, 0.5386, 0.8329], ["O", 0.4436, 0.2097, 0.8892], ["Ti", 0.9382, 0.1744, 0.7727], ["O", 0.138, 0.1264, 0.4387], ["Ti", 0.0262, 0.3495, 0.9037], ["Ti", 0.0547, 0.73, 0.8157], ["Ti", 0.2517, 0.3303, 0.6573], ["O", 0.5517, 0.1981, 0.6769], ["O", 0.7163, 0.9662, 0.803], ["O", 0.7985, 0.8617, 0.602], ["O", 0.4669, 0.3927, 0.7622], ["O", 0.0331, 0.9423, 0.5395], ["Ti", 0.8292, 0.8892, 0.9274], ["O", 0.9058, 0.2497, 0.8969], ["Ti", 0.6638, 0.8502, 0.8364], ["Ga", 0.7934, 0.0096, 0.584], ["O", 0.7942, 0.5735, 0.7377], ["Ga", 0.6781, 0.6002, 0.6998], ["O", 0.1861, 0.541, 0.5249], ["O", 0.299, 0.0179, 0.8679], ["O", 0.6611, 0.084, 0.6052], ["O", 0.0853, 0.5658, 0.4366], ["Ga", 0.2281, 0.2328, 0.9531], ["O", 0.6238, 0.6363, 0.435], ["O", 0.7252, 0.9964, 0.9495], ["O", 0.3395, 0.332, 0.9775], ["Ti", 0.0854, 0.835, 0.8975], ["O", 0.8521, 0.212, 0.8138], ["O", 0.8879, 0.3289, 0.7383], ["O", 0.0078, 0.4081, 0.493], ["O", 0.0966, 0.2468, 0.7531], ["Ga", 0.1812, 0.6272, 0.7389], ["O", 0.1912, 0.0756, 0.5975], ["O", 0.6559, 0.2582, 0.7482], ["Ti", 0.1514, 0.8834, 0.503], ["Ti", 0.2707, 0.2316, 0.7823], ["O", 0.1189, 0.7507, 0.7687], ["O", 0.3372, 0.8384, 0.9819], ["Ti", 0.043, 0.3711, 0.7237], ["O", 0.7909, 0.0105, 0.5264], ["O", 0.9586, 0.4903, 0.9096], ["Ti", 0.156, 0.472, 0.478], ["Ti", 0.0924, 0.4798, 0.8125], ["O", 0.7895, 0.6191, 0.5744], ["O", 0.4058, 0.0868, 0.6183], ["Ti", 0.7347, 0.3964, 0.7469], ["Ga", 0.3163, 0.1768, 0.5818], ["O", 0.2899, 0.5711, 0.4624], ["Ti", 0.2946, 0.1794, 0.8656], ["O", 0.8227, 0.0884, 0.7481]]}, "definitions": "The barrier for holes is the channel's valence edge less the insulator's, and that for electrons is the insulator's conduction edge less the channel's. By our own rule, the glass's valence edge passes over one filled level for every 20 anions, which in oxides usually puts it 0.2 to 0.7 eV under the highest, and with nitrogen can put it further. Its conduction edge passes over up to as many empty levels that are spread over fewer than ten atoms.", "run_times": ["r²SCAN and HSE06 on the channel's crystal in our DFT code (8 atoms): 46 s on 16 vCPUs (Intel Xeon).", "melt, quench and vibrations of the glass with PET-MAD, 6 runs (116 atoms): 2,723 to 2,980 s each on 4 vCPUs (AMD EPYC).", "r²SCAN relaxation of the glass in our DFT code, 6 runs (116 atoms): 163 to 1,344 s each on 16 vCPUs (AMD EPYC).", "levels of the glass in our DFT code, once with HSE06 and twice with dielectric-dependent PBE0, 6 runs (116 atoms): 419 to 991 s each on 16 vCPUs (AMD EPYC, Intel Xeon).", "melt and quench of the insulator on the channel with PET-MAD, 10 runs (245 atoms): 866 to 1,186 s each on 16 vCPUs (Intel Xeon).", "r²SCAN relaxation of the stack in our DFT code, 10 runs (245 atoms): 267 to 731 s each on 16 vCPUs (Intel Xeon)."]}